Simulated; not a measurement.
{"formula": "C21H15FO2", "space_group": "P2_1", "property": "electric field gradients and quadrupole couplings", "method": {"name": "r²SCAN+rVV10", "program": "dft", "known_error": "In our tests on 74 crystals, 83 quadrupole couplings of various elements lay typically 10% from the measured ones, and within 25% four times in five, though small ones can be far off."}, "notes": ["The gradients are for atoms at rest. Vzz is the tensor's principal value of largest size. A coupling is the size of eQVzz/h, for the isotope's tabulated quadrupole moment Q (Stone, IAEA, INDC(NDS)-0833, 2021). A site's number counts its element's sites in the structure's order.", "Our tests had no ²H. Where water or a CH₃, NH₃ or NH₄ group turns, a measured coupling is an average, and can be far smaller.", "The remaining notes are on the crystal's structure and ground state.", "In a crystal of molecules, the gap in r²SCAN+rVV10 was typically 35 to 45% narrower than by G₀W₀ in our tests."], "caution": "Some of these results are doubtful; see the notes after them.", "values": {"sites": {"C1": {"Vzz_1e21_V_per_m2": 2.3, "asymmetry": 0.31}, "C2": {"Vzz_1e21_V_per_m2": 3.61, "asymmetry": 0.01}, "C3": {"Vzz_1e21_V_per_m2": 2.18, "asymmetry": 0.32}, "C4": {"Vzz_1e21_V_per_m2": -4.49, "asymmetry": 0.8}, "C5": {"Vzz_1e21_V_per_m2": 2.38, "asymmetry": 0.2}, "C6": {"Vzz_1e21_V_per_m2": -4.03, "asymmetry": 0.13}, "C7": {"Vzz_1e21_V_per_m2": 2.32, "asymmetry": 0.77}, "C8": {"Vzz_1e21_V_per_m2": 2.45, "asymmetry": 0.1}, "C9": {"Vzz_1e21_V_per_m2": 2.89, "asymmetry": 0.16}, "C10": {"Vzz_1e21_V_per_m2": 4.07, "asymmetry": 0.13}, "C11": {"Vzz_1e21_V_per_m2": 3.18, "asymmetry": 0.07}, "C12": {"Vzz_1e21_V_per_m2": 2.76, "asymmetry": 0.18}, "C13": {"Vzz_1e21_V_per_m2": 1.59, "asymmetry": 0.34}, "C14": {"Vzz_1e21_V_per_m2": 2.38, "asymmetry": 0.15}, "C15": {"Vzz_1e21_V_per_m2": 3.32, "asymmetry": 0.19}, "C16": {"Vzz_1e21_V_per_m2": -1.98, "asymmetry": 0.8}, "C17": {"Vzz_1e21_V_per_m2": 2.61, "asymmetry": 0.2}, "C18": {"Vzz_1e21_V_per_m2": 0.83, "asymmetry": 0.66}, "C19": {"Vzz_1e21_V_per_m2": 4.21, "asymmetry": 0.16}, "C20": {"Vzz_1e21_V_per_m2": 3.05, "asymmetry": 0.1}, "C21": {"Vzz_1e21_V_per_m2": 3.32, "asymmetry": 0.2}, "H1": {"Vzz_1e21_V_per_m2": 2.87, "asymmetry": 0.06, "isotope": "2H", "quadrupole_coupling_size_MHz": 0.198, "highest_NQR_line_MHz": 0.152}, "H2": {"Vzz_1e21_V_per_m2": 2.83, "asymmetry": 0.07, "isotope": "2H", "quadrupole_coupling_size_MHz": 0.196, "highest_NQR_line_MHz": 0.15}, "H3": {"Vzz_1e21_V_per_m2": 2.83, "asymmetry": 0.05, "isotope": "2H", "quadrupole_coupling_size_MHz": 0.196, "highest_NQR_line_MHz": 0.149}, "H4": {"Vzz_1e21_V_per_m2": 2.74, "asymmetry": 0.06, "isotope": "2H", "quadrupole_coupling_size_MHz": 0.189, "highest_NQR_line_MHz": 0.145}, "H5": {"Vzz_1e21_V_per_m2": 2.91, "asymmetry": 0.07, "isotope": "2H", "quadrupole_coupling_size_MHz": 0.201, "highest_NQR_line_MHz": 0.155}, "H6": {"Vzz_1e21_V_per_m2": 2.87, "asymmetry": 0.07, "isotope": "2H", "quadrupole_coupling_size_MHz": 0.198, "highest_NQR_line_MHz": 0.152}, "H7": {"Vzz_1e21_V_per_m2": 2.86, "asymmetry": 0.07, "isotope": "2H", "quadrupole_coupling_size_MHz": 0.198, "highest_NQR_line_MHz": 0.152}, "H8": {"Vzz_1e21_V_per_m2": 2.94, "asymmetry": 0.08, "isotope": "2H", "quadrupole_coupling_size_MHz": 0.203, "highest_NQR_line_MHz": 0.156}, "H9": {"Vzz_1e21_V_per_m2": 2.82, "asymmetry": 0.04, "isotope": "2H", "quadrupole_coupling_size_MHz": 0.195, "highest_NQR_line_MHz": 0.148}, "H10": {"Vzz_1e21_V_per_m2": 2.83, "asymmetry": 0.07, "isotope": "2H", "quadrupole_coupling_size_MHz": 0.196, "highest_NQR_line_MHz": 0.15}, "H11": {"Vzz_1e21_V_per_m2": 2.84, "asymmetry": 0.06, "isotope": "2H", "quadrupole_coupling_size_MHz": 0.196, "highest_NQR_line_MHz": 0.15}, "H12": {"Vzz_1e21_V_per_m2": 2.79, "asymmetry": 0.03, "isotope": "2H", "quadrupole_coupling_size_MHz": 0.193, "highest_NQR_line_MHz": 0.146}, "H13": {"Vzz_1e21_V_per_m2": 2.81, "asymmetry": 0.03, "isotope": "2H", "quadrupole_coupling_size_MHz": 0.194, "highest_NQR_line_MHz": 0.147}, "H14": {"Vzz_1e21_V_per_m2": 2.82, "asymmetry": 0.05, "isotope": "2H", "quadrupole_coupling_size_MHz": 0.195, "highest_NQR_line_MHz": 0.149}, "H15": {"Vzz_1e21_V_per_m2": 2.89, "asymmetry": 0.08, "isotope": "2H", "quadrupole_coupling_size_MHz": 0.2, "highest_NQR_line_MHz": 0.154}, "O1": {"Vzz_1e21_V_per_m2": 16.2, "asymmetry": 0.82, "Vzz_axis": "at 37° to its shortest bond (to C)", "isotope": "17O", "quadrupole_coupling_size_MHz": 10.0, "highest_NQR_line_MHz": 2.73}, "O2": {"Vzz_1e21_V_per_m2": -16.3, "asymmetry": 0.14, "Vzz_axis": "at 90° to its shortest bond (to C)", "isotope": "17O", "quadrupole_coupling_size_MHz": 10.1, "highest_NQR_line_MHz": 3.01}, "F": {"Vzz_1e21_V_per_m2": 27.2, "asymmetry": 0.18}}}, "structure": {"cell": {"a": 6.118, "b": 15.113, "c": 8.036, "beta": 96.58}, "sites": [["C", "2a", -0.013, 0, 0.2657], ["C", "2a", 0.0236, 0.7678, 0.7952], ["C", "2a", 0.0367, 0.3536, 0.2505], ["C", "2a", 0.0588, 0.5119, 0.9056], ["C", "2a", 0.0875, 0.049, -0.0043], ["C", "2a", 0.1082, 0.9006, 0.6616], ["C", "2a", 0.1922, 0.0277, 0.3407], ["C", "2a", 0.2202, 0.7294, 0.7554], ["C", "2a", 0.2115, 0.1669, 0.6247], ["C", "2a", 0.2629, 0.0129, 0.5252], ["C", "2a", 0.292, 0.0756, 0.0731], ["C", "2a", 0.2839, 0.2441, 0.7062], ["C", "2a", 0.3061, 0.8641, 0.6238], ["C", "2a", 0.344, 0.0652, 0.2445], ["C", "2a", 0.3638, 0.7771, 0.6691], ["C", "2a", 0.3555, 0.0958, 0.6132], ["C", "2a", 0.3545, 0.6827, 0.2383], ["C", "2a", 0.4209, 0.8363, 0.1327], ["C", "2a", 0.4203, 0.9319, 0.5407], ["C", "2a", 0.426, 0.6045, 0.3188], ["C", "2a", 0.4972, 0.7533, 0.2229], ["H", "2a", 0.0434, 0.0561, 0.8622], ["H", "2a", 0.0419, 0.1615, 0.5686], ["H", "2a", 0.0846, 0.2287, 0.136], ["H", "2a", 0.1349, 0.4717, 0.6622], ["H", "2a", 0.1885, 0.3828, 0.2201], ["H", "2a", 0.1705, 0.2989, 0.7128], ["H", "2a", 0.1836, 0.6889, 0.1857], ["H", "2a", 0.2574, 0.6621, 0.7948], ["H", "2a", 0.2426, 0.8436, 0.1247], ["H", "2a", 0.3102, 0.5511, 0.3295], ["H", "2a", 0.4099, 0.1044, -0.0021], ["H", "2a", 0.4644, 0.8359, 0.0043], ["H", "2a", 0.4978, 0.8944, 0.1943], ["H", "2a", 0.5167, 0.7491, 0.6365], ["H", "2a", 0.5036, 0.0848, 0.3056], ["O", "2a", 0.074, 0.9846, 0.6071], ["O", "2a", 0.4008, 0.4298, 0.5112], ["F", "2a", 0.2581, 0.4862, 0.9801]], "relaxed_in": "r²SCAN+rVV10", "starting_structure": "a measured one from the Crystallography Open Database"}, "ground_state": {"method": "r²SCAN+rVV10", "program": "dft", "energy_above_hull_meV_per_atom": 212, "magnetic_order": "none"}, "notes_on_the_results": {"notes": ["By Löwdin's projections, O1's p orbital along the axis of Vzz holds 1.26 electrons, and the two across it 1.70 each on average; O2's p orbital along the axis of Vzz holds 1.83 electrons, and the two across it 1.45 each on average. These counts move charge from anions to cations, so they compare only between sites with like neighbours, and to about 0.03 electron. In our tests such counts followed large changes of a gradient, but not always those of about 10%.", "Where the asymmetry is near 1, Vzz's sign and axis say little.", "The remaining notes are on the crystal's structure and ground state.", "Its volume ends 7% smaller than in the measured structure from which it began. The calculation leaves out thermal and zero-point expansion."]}, "run_times": {"this_property": ["r²SCAN+rVV10 single point with electric field gradients (78 atoms, 60 k-points): 55 s on 16 vCPUs (Intel Xeon).", "r²SCAN+rVV10 single point (78 atoms, 60 k-points): 1.9 min on 16 vCPUs (Intel Xeon).", "Together these used 46 vCPU-minutes."]}}